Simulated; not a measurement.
{"formula": "Rb2NaAl6F21", "space_group": "C2", "property": "point defect", "of": {"defect": "interstitial H"}, "method": {"name": "HSE06 supercell at one k-point, with the atoms held where r²SCAN left them after a search in PBEsol, and corrected for its size", "program": "VASP 6.6.1, with our DFT code for the band gap and the permittivities, and pydefect 0.10.1 for the correction", "known_error": "Hydrogen's levels were 0.09 eV from measured ones on average in eight semiconductors, though in wide gaps it came out deep where a shallow state is also seen."}, "notes": ["Only its likeliest places were calculated, so a lower one may have been missed. Only the nearest neighbours are listed, so longer bonds may be left out.", "The remaining notes are on the crystal's structure and ground state.", "The gap of a halide in r²SCAN is typically 25 to 35% too narrow, by our tests."], "caution": "Some of these results are doubtful; see the notes after them.", "values": {"host_band_gap_eV": 9.56, "stable_charges": [1, -1], "further_charges_may_be_stable": true, "transition_levels": [{"charges": "+1/-1", "above_valence_band_eV": 6.94, "below_conduction_band_eV": 2.62}]}, "structure": {"cell": {"a": 12.044, "b": 6.976, "c": 10.148, "beta": 113.19}, "sites": [["Rb", "4c", 0.1369, 0, 0.9066], ["Na", "2a", 0, 0.4787, 0], ["Al", "4c", 0.0635, 0.4653, 0.6909], ["Al", "4c", 0.1867, 0.7162, 0.3069], ["Al", "4c", 0.1867, 0.2156, 0.3099], ["F", "2b", 0, 0.5127, 0.5], ["F", "4c", 0.0347, 0.6492, 0.2863], ["F", "4c", 0.0525, 0.2841, 0.3395], ["F", "4c", 0.1076, 0.224, 0.1252], ["F", "4c", 0.1231, 0.4226, 0.8757], ["F", "4c", 0.1454, 0.9649, 0.3118], ["F", "4c", 0.1401, 0.7172, 0.12], ["F", "4c", 0.1603, 0.2835, 0.6642], ["F", "4c", 0.1754, 0.6498, 0.7119], ["F", "4c", 0.2305, 0.7047, 0.4989], ["F", "4c", 0.2308, 0.4658, 0.3133]], "relaxed_in": "r²SCAN", "starting_structure": "a calculated one from the Open Quantum Materials Database"}, "ground_state": {"method": "r²SCAN", "program": "our DFT code", "energy_above_hull_meV_per_atom": 1, "magnetic_order": "none"}, "notes_on_the_results": {"notes": ["By its imaginary polar vibration the perfect crystal would distort at 0 K, and these numbers are for the undistorted form.", "Charges from +1 to −1 were calculated, in a supercell of 90 atoms whose images lie 10.1 Å apart. There, at one mean-value k-point, away from Γ, VASP relaxed eleven defect structures with PBEsol, and then, with r²SCAN, the best at each charge that the defect held. A relaxation stops, often at its first step in the second functional, once it is predicted to gain under 4 meV more in the first or 8 meV in the second, and that gain is counted. One that runs out of steps may have up to 50 meV left. The size correction (after Kumagai and Oba) uses a static permittivity taken as 4.8 to 11.7 by axis. In our DFT code's perturbation theory with r²SCAN a polar vibration is imaginary, at 25i cm⁻¹, so the crystal has no static permittivity of its own, and that vibration is taken as real and very soft.", "VASP then ran HSE06 on three of the defect's structures and on the perfect cell, with the atoms held. Those are the states that were stable in r²SCAN or might become so, and the hybrid hasn't tested any other charge. The valence-band top is the perfect cell's highest level, moved by r²SCAN's step from its k-point to the true top, and the gap of 9.6 eV is HSE06's by our DFT code.", "As the Fermi level rises through the gap, the defect's charge goes from +1 to −1. (+1/−1) lies 6.94 eV above the valence-band top and 2.62 eV below the conduction-band bottom. It takes more than one electron at once, but there the charge 0 lies 0.10 eV higher, so near that a negative U isn't shown.", "Counting from the valence-band top, the study from r²SCAN's energies, in the same gap, has (+1/0) at 6.85 eV; (0/−1) at 6.92 eV.", "At a charge of +1, it has 2 F at 1.15 Å. At a charge of −1, it has 1 Al at 1.62 Å and 1 Na at 2.38 Å, and one F atom has moved 1.2 Å away from it.", "At a charge of +1 at least one starting structure didn't settle, or rearranged the whole cell, and is left out.", "HSE06 often makes so wide a gap too narrow, by a few tenths of an eV or, in the widest, by over 2 eV, so levels may lie further from one edge or both than is given, and one just inside the true gap may be missed."]}, "run_times": {"this_property": ["Our DFT code, r²SCAN single point (30 atoms, 24 k-points): 16 s on 4 vCPUs (Intel Xeon).", "Our DFT code, HSE06 single point with band energies (30 atoms, 15 k-points, bands at 1 k-point): 95 s on 16 vCPUs (Intel Xeon).", "Our DFT code, r²SCAN single point with band energies (30 atoms, 63 k-points, bands at 4 k-points): 8 s on 16 vCPUs (AMD EPYC).", "Our DFT code, r²SCAN DFPT Γ-point phonons, permittivity and Born charges with their ground state (30 atoms, 24 k-points, further k-points of its own for the field's response): 1.7 min on 16 vCPUs (Intel Xeon).", "pydefect, finite-size charge corrections, 13 runs: 2 to 3 s each on 4 vCPUs, summing to 30 s.", "Its runs, timed or not, include those on the perfect crystal, and the semilocal search for the defect's structures."]}}